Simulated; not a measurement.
{"formula": "MnPd9Ga2", "space_group": "P4/mmm", "property": "Bader charges", "method": {"name": "r²SCAN, with Bader's analysis of the density", "program": "our DFT code", "known_error": "In our tests on over 100 crystals, our DFT code's and VASP's mean charges of an element differed by 0.01 e in the median, and by about 0.3 e at most, in perchlorates, where our DFT code's match a calculation with all the electrons."}, "notes": ["Sites are numbered by element in the order of the structure's list, and are given only where an element's atoms differ by 0.05 e or more.", "A Bader charge is not an oxidation state: in a salt it's usually smaller, and in an alloy it also counts how the atoms share the space.", "Our own script averages the atoms' charges, and gives any maximum of the density on a bond between two like atoms of a non-metal or metalloid to those atoms.", "Electrons between the atoms, as in an electride, count as an atom's unless the density has a maximum there.", "The remaining notes are on the crystal's structure and ground state.", "r²SCAN can give a metal moments that are too large, or that the real one lacks, and can choose the wrong order."], "caution": "The crystal's structure or ground state is in some doubt; see the notes after the results.", "structure": {"cell": {"a": 3.924, "c": 11.457}, "sites": [["Mn", "1a", 0, 0, 0], ["Pd", "1c", 0.5, 0.5, 0], ["Pd", "2e", 0, 0.5, 0.5], ["Pd", "2h", 0.5, 0.5, 0.3335], ["Pd", "4i", 0, 0.5, 0.1686], ["Ga", "2g", 0, 0, 0.3354]], "relaxed_in": "r²SCAN", "starting_structure": "a calculated one from the Alexandria database"}, "values": {"mean_charges_e": {"Mn": 0.97, "Pd": -0.26, "Ga": 0.69}, "charges_of_unlike_sites_e": {"Pd1": -0.32, "Pd2": -0.24, "Pd3": -0.22, "Pd4": -0.28}, "mean_basin_volumes_Å3": {"Mn": 10.8, "Pd": 15.7, "Ga": 11.9}}, "ground_state": {"method": "r²SCAN", "program": "our DFT code", "energy_above_hull_meV_per_atom": 40, "magnetic_order": "antiferromagnetic", "kind_of_order_is_decided_in_this_method": false}, "notes_on_the_results": {"notes": ["The remaining notes are on the crystal's structure and ground state.", "The magnetic order is undecided, since the lowest states are too close to rank with confidence."]}, "run_times": {"this_property": ["Our DFT code, r²SCAN single point with Bader charges (24 atoms, 324 k-points, spin-polarised): 46 s on 16 vCPUs (AMD EPYC)."]}}